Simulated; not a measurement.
{"formula": "C6H7Cl2N", "space_group": "P-1", "property": "effective masses", "method": {"name": "r²SCAN+rVV10 without spin–orbit coupling or phonons, as the bare bands' conductivity masses, averaged over each edge's carriers at 300 K", "program": "The DFT code and BoltzTraP2 26.3.1"}, "notes": ["A carrier's mass is the harmonic mean over directions.", "The distance to the next band is the least at one k-point, among the states within 0.1 eV of the edge.", "Values are capped at 50 mₑ. A heavier mass is only rough, and the interpolation's noise can make it far too light.", "Coordinates of k are in the reciprocal axes of the conventional cell.", "The remaining notes are on the crystal's structure and ground state.", "In a crystal of molecules, the gap in r²SCAN+rVV10 was typically 35 to 45% narrower than by G₀W₀ in our tests."], "structure": {"cell": {"a": 6.809, "b": 7.405, "c": 7.414, "alpha": 70.96, "beta": 76.99, "gamma": 72.5}, "sites": [["C", "2i", 0.1439, 0.1863, 0.2168], ["C", "2i", 0.2071, 0.1143, 0.0577], ["C", "2i", 0.2513, 0.4759, 0.0416], ["C", "2i", 0.2928, 0.2275, 0.8852], ["C", "2i", 0.317, 0.411, 0.8792], ["C", "2i", 0.3581, 0.1701, 0.702], ["H", "2i", 0.0734, 0.1081, 0.3544], ["H", "2i", 0.1129, 0.4211, 0.3212], ["H", "2i", 0.1878, 0.9702, 0.0726], ["H", "2i", 0.2618, 0.6152, 0.0514], ["H", "2i", 0.2592, 0.2754, 0.5967], ["H", "2i", 0.3838, 0.5015, 0.7466], ["H", "2i", 0.5198, 0.1757, 0.6459], ["N", "2i", 0.1653, 0.3638, 0.204], ["Cl", "2i", 0.1675, 0.6732, 0.4062], ["Cl", "2i", 0.3343, 0.9305, 0.7207]], "relaxed_in": "r²SCAN+rVV10", "starting_structure": "a measured one from the Crystallography Open Database"}, "values": {"electron_mass_mₑ": 5.6, "electron_masses_by_direction_mₑ": {"at 14° from a": 3.2, "at 24° from [10−1]": 5.7, "at 10° from the normal to the ac plane": 20}, "electron_density_of_states_mass_mₑ": 6.2, "effective_density_of_conduction_states_at_300_K_per_cm3": 3.9e+20, "conduction_bottom_at": "Γ", "distance_to_the_next_conduction_band_eV": 0.21, "hole_mass_mₑ": 9.5, "hole_masses_by_direction_mₑ": {"at 22° from [11−1]": 3.7, "at 10° from [1−11]": 29, "at 8° from [1−1−1]": "over 50"}, "hole_density_of_states_mass_mₑ": 13, "effective_density_of_valence_states_at_300_K_per_cm3": 1.1e+21, "valence_top_at": "zone-boundary point k = (0, 0.5, 0.5)", "distance_to_the_next_valence_band_eV": 0.12}, "ground_state": {"method": "r²SCAN+rVV10", "program": "dft", "energy_above_hull_meV_per_atom": 189, "magnetic_order": "none"}, "notes_on_the_results": {"notes": ["Holes, whose edge lies at the zone-boundary point k = (0, 0.5, 0.5): 3.73 mₑ at 22° from [11−1], 29.0 at 10° from [1−11] and 74 at 8° from [1−1−1], with a harmonic mean of 9.49. Their density-of-states mass, with all bands and valleys, is 12.8 mₑ. At the edge's own wavevector, the next band lies 0.29 eV lower. Among the states within 0.1 eV of the edge, that vertical distance falls to about 0.12 eV."], "on_the_method": {"known_error": "We have no test on crystals of molecules or on bands as narrow as its electrons' and holes', whose masses depend strongly on the functional, and whose real carriers often hop as small polarons."}}, "run_times": {"this_property": ["r²SCAN+rVV10 single point with band energies, 5 runs (32 atoms, 36 k-points): from 6 s (bands at 14 k-points) to 17 s (bands at 320 k-points) on 16 vCPUs (AMD EPYC), summing to 61 s.", "BoltzTraP2, band interpolation and Boltzmann transport (32 atoms, 7 bands, 372 irreducible k-points): 5 s on 4 vCPUs (AMD EPYC).", "Together these used 17 vCPU-minutes."]}}